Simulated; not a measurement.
{"formula": "KIn5S8", "space_group": "C2/m", "property": "electronic permittivity and Born charges", "method": {"name": "HSE06 perturbation theory, with the ions held, on the structure from r²SCAN", "program": "dft", "known_error": "In our tests of HSE06 on 19 crystals without moments, the electronic permittivity was typically 2% from the measured one, and at worst 35% too low."}, "notes": ["The indices and the reflectance, at normal incidence, hold well below the gap and above the vibrations, and the polarisability is by Clausius and Mossotti's relation. A single permittivity is a mean over directions, and the single index and the reflectance follow from the mean electronic permittivity. The principal indices are listed lowest first, and the birefringence is their spread.", "Tensors have x along a and y in the plane of a and b, and a Born tensor is that of the atom at its site's listed position, with a row for each direction of the field. An element's sites are numbered in the structure's order.", "The remaining notes are on the crystal's structure and ground state.", "The gap in r²SCAN is typically 20 to 30% too narrow, by our tests."], "caution": "Some of these results are doubtful; see the notes after them.", "values": {"electronic_permittivity": 5.87, "refractive_index": 2.42, "principal_refractive_indices": [2.362, 2.432, 2.475], "birefringence": 0.113, "reflectance_below_the_gap": 0.173, "electronic_polarisability_Å3_per_formula_unit": 49.6, "electronic_permittivity_tensor": [[5.9, 0, -0.08], [0, 6.13, 0], [-0.08, 0, 5.6]], "born_charges_e": [{"site": "K", "mean": 1.48, "tensor": [[1.56, 0, 0.1], [0, 1.17, 0], [0.05, 0, 1.71]]}, {"site": "In1", "mean": 3.61, "tensor": [[4.64, 0, 0], [0, 4.09, 0], [0.05, 0, 2.09]]}, {"site": "In2", "mean": 2.98, "tensor": [[3.33, 0, -0.06], [0, 3.48, 0], [-0.34, 0, 2.14]]}, {"site": "In3", "mean": 3.64, "tensor": [[2.48, 0, 0.21], [0, 4.09, 0], [0.46, 0, 4.34]]}, {"site": "S1", "mean": -2.35, "tensor": [[-2.89, 0, -0.72], [0, -2.3, 0], [-0.53, 0, -1.88]]}, {"site": "S2", "mean": -2.45, "tensor": [[-2.26, 0, 0.49], [0, -2.7, 0], [0.5, 0, -2.38]]}, {"site": "S3", "mean": -2.17, "tensor": [[-1.58, 0, -0.03], [0, -2.47, 0], [-0.2, 0, -2.47]]}, {"site": "S4", "mean": -2.19, "tensor": [[-2.19, 0, 0.05], [0, -2.72, 0], [0.06, 0, -1.66]]}]}, "structure": {"cell": {"a": 19.099, "b": 3.878, "c": 9.316, "beta": 103.46}, "sites": [["K", "2a", 0, 0, 0], ["In", "2d", 0, 0.5, 0.5], ["In", "4i", 0.145, 0, 0.4091], ["In", "4i", 0.2129, 0, 0.8379], ["S", "4i", 0.0857, 0, 0.6241], ["S", "4i", 0.2618, 0, 0.3454], ["S", "4i", 0.3355, 0, 0.0251], ["S", "4i", 0.4315, 0, 0.7159]], "relaxed_in": "r²SCAN", "starting_structure": "a calculated one from the Materials Project"}, "ground_state": {"method": "r²SCAN", "program": "dft", "energy_above_hull_meV_per_atom": 0, "magnetic_order": "none"}, "notes_on_the_results": {"notes": ["Those differ slightly, which adds to the error of any difference between the runs, and can by itself fail a check.", "The field's first k-mesh was too coarse, so HSE06's response is from a finer one.", "The structure's stability wasn't tested in HSE06. In r²SCAN a vibration at Γ is imaginary, at 28i cm⁻¹."]}, "run_times": {"this_property": ["HSE06 single point (14 atoms, 15 k-points): 13 s on 16 vCPUs (AMD EPYC).", "HSE06 DFPT permittivity and Born charges with their ground state (14 atoms, 15 k-points): 15 min on 16 vCPUs (AMD EPYC).", "r²SCAN DFPT permittivity and Born charges with their ground state (14 atoms, 15 k-points): 42 s on 16 vCPUs (AMD EPYC).", "r²SCAN DFPT permittivity and Born charges with their ground state (14 atoms, 60 k-points, further k-points of its own for the field's response): 50 s on 16 vCPUs (AMD EPYC).", "HSE06 DFPT permittivity and Born charges with their ground state (14 atoms, 60 k-points, further k-points of its own for the field's response): 3.6 min on 32 vCPUs (Intel Xeon).", "Together these used 6.5 vCPU-hours."]}}